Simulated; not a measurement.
{"formula": "RbCdF3", "space_group": "Pm-3m", "property": "band gap", "method": {"name": "HSE06, without phonons or spin–orbit coupling, but for the values that name the coupling", "program": "dft", "known_error": "In our tests on ten ionic halides to which it gave 4 to 6 eV, HSE06 was 1.1 to 2.6 eV narrower than the measured band gap."}, "values": {"band_gap_eV": 5.23, "gap_type": "indirect", "valence_top_at": "R", "conduction_bottom_at": "Γ", "least_direct_gap_eV": 7.0, "least_direct_gap_at": "Γ", "band_gap_with_spin_orbit_eV": 5.22}, "structure": {"cell": {"a": 4.415}, "sites": [["Rb", "1a", 0, 0, 0], ["Cd", "1b", 0.5, 0.5, 0.5], ["F", "3c", 0, 0.5, 0.5]], "relaxed_in": "r²SCAN", "starting_structure": "a calculated one from the Materials Project"}, "ground_state": {"method": "r²SCAN", "program": "dft", "energy_above_hull_meV_per_atom": 0, "band_gap_eV": 3.96, "magnetic_order": "none"}, "notes_on_the_results": {"notes": ["The gap with spin–orbit coupling is HSE06's, less the 0.01 eV that the coupling takes from the gap in r²SCAN on this structure."]}, "run_times": {"this_property": ["HSE06 single point with band energies (5 atoms, 54 k-points, bands at 1 k-point): 7 s on 16 vCPUs (AMD EPYC).", "r²SCAN+SOC single point with band energies (5 atoms, 5×5×5 k-mesh, with a search for the band edges over many further k-points): 4 s on 16 vCPUs (AMD EPYC).", "Together these used 2.9 vCPU-minutes.", "Of these, the runs added for a study of the band edges with spin–orbit coupling (methods run: r²SCAN+SOC) used 64 vCPU-seconds.", "A calculation may also rest on runs that weren't added for it."]}}